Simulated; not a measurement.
{"film": "amorphous InGaZnO₄ of low density (5.53 g/cm³)", "defect": "one H in an oxygen vacancy", "series": "Single H atoms in oxygen vacancies in amorphous InGaZnO₄ of low density (5.53 g/cm³), from site to site", "method": "Plane-wave PAW DFT in our DFT code, at the one k-point (¼, ¼, ¼) and at the film's own fixed lattice. r²SCAN found the structures, with the middle of a smooth cutoff at 330 eV in the searches and then at 540 eV. HSE06, DD-PBE0 and HISS are single points at those structures, at 510 eV. DD-PBE0 has 1/ε∞ = 0.292 of exact exchange, by the film's calculated ε∞, and HISS is a double range-separated hybrid. An even number of electrons was relaxed without spin, and then tested for a lower magnetic state in r²SCAN, but in the hybrids only at saddles with a narrow gap. \"HSE06, relaxed\" is no single point, but has each structure converged again in HSE06. At each charge DFT relaxed starting structures about the site, and for a full shell that stayed there a learned potential proposed more. The lowest form at the site was taken, which needn't be the lowest in the cell. Where hops were searched, it then settled, step by step, into any lower minimum that it reaches with its electrons kept, either over less than 0.2 eV or, if that minimum is no hop away, by a way no higher than its lowest hop. Values are for the settled form unless they say otherwise. Only forms with the H on metal were searched, and a hydroxyl beside trapped electrons may lie lower. Further electrons count as the defect's if a metal within 4.2 Å of the H has a good share of them, so their trap may be a new bond beside it. Some starts at −1 moved metals or an O by 1 to 3 Å to make room for one, and how fast such a form arises is unknown. The learned potential followed up only the first round of those starts, and only where that gave a new or lower form. A formation energy has the Fermi level at the conduction edge, counts O from ½O₂ and H from ½H₂ at rest, and has Kumagai and Oba's correction for a charge's images. A level (q/q′) is the Fermi level at which those charges tie. Levels are counted from the same method's conduction edge in the perfect cell, with its atoms at rest, so a negative one is in the gap and a positive one in the band. That edge is at Γ, from a 2×2×2 mesh. Electrons that spread over more than a quarter of the atoms are the band's, and give no value. Atoms' shares and charges, lengths and harmonic wavenumbers are r²SCAN's. A free energy adds the ideal gas and three modes for each atom that comes or goes, and no other change in the film's vibrations or edges. To see whether the glass itself had relaxed, each full shell's form was undone, with any missing O put back in the best of up to 25 holes. A form one hop away wasn't, and may include such a gain. It's the end of one of the lowest few hops, and others may end lower. In, Ga and Zn count as bonded to O within 2.65, 2.35 and 2.5 Å, and to H within 2.45, 2.2 and 2.25. A bond to O is broken or made if it passes that by 0.15 Å on both sides. Coordinates are in Å from the O, the vacant site, the H or the middle of two H.", "film's_making": "The film is modelled by 8 cubic, periodic and stoichiometric cells of 168 atoms, with no surface and no hydrogen of their own. A learned potential cooled each from a melt, at 10 K/ps from 1,900 to 700 K, in a swollen box that it then released, which left it less dense, with wider voids. r²SCAN relaxed the cells to zero pressure, though a cube keeps a shear stress of about 1 GPa, and aged them: it put a vacancy (neutral, and +2) or a proton at each O, or a hydride beside each metal atom, relaxed, undid that and relaxed again, and kept any form that was over 0.04 eV lower with no O–O or metal–metal bond. A wider search can still find lower ones. A sputtered or ALD film isn't made so, and its structure may differ.", "known_errors": "At 34 sites r²SCAN's search was repeated with twice the effort and another seed. Of their 60 forms, 49 kept their energy within 0.05 eV. Seven came out lower, by up to 0.4 eV (about 30% of r²SCAN's gap), and four higher, by up to 0.75. Forms in five compositions were relaxed again in cells eight times as large, in r²SCAN at the lower cutoff and with no new search. Some bare vacancies then gave their electrons to the band, and fell by 0.4 to 1.5 eV (30% of r²SCAN's gap or more), so the small cell can hold forms that a film wouldn't. They were all three neutral ones whose filled level lay within 0.3 eV of the conduction edge, three of 13 from there to 0.7, and seven of nine at +1 within 0.6, but none of 13 deeper forms. With electrons kept at the defect, 39 levels moved by 0.05 eV (root mean square; 4% of that gap), and 81 formation energies by 0.06, but 20 others, in which more than five atoms move over 0.5 Å, by 0.18 (15%). At the same structures, 16 r²SCAN levels differed in VASP by 0.04 eV, and 40 formation energies by 0.07 (root mean squares; 3 and 5% of the gap). From each method's conduction edge, 29 levels lay on average 0.57 eV higher in r²SCAN than in the RPA with G₀W₀'s edge, and 0.40 higher in HSE06 (19 and 14% of G₀W₀'s gap). DD-PBE0's and HISS's differed from the RPA's by 2 and 5% of it (root mean squares), though their gaps are 17% wider. Those tests were made before starts that rearrange the film were added at −1. With about twice the starts, that form's energy then stayed within 0.05 eV at 11 of 16 sites, fell at two, by up to 0.7 eV (about half of r²SCAN's gap), and rose at three, by up to 0.5. In cells eight times as large, 20 forms with two electrons trapped beside one H were relaxed again too. Five of the nine whose filled level lay over r²SCAN's conduction edge or within 0.3 eV of it gave them to the band, but none of 11 deeper ones. With their electrons kept, their levels moved by 0.05 eV (root mean square; 3% of r²SCAN's gap). ", "lab_check": "We found no measured thermodynamic level or formation energy of this defect in an amorphous film, so those and their trends with composition are unchecked. In crystalline ZnO, r²SCAN makes H on an O site a shallow donor, as is observed. Five of hydrogen's harmonic wavenumbers in crystalline ZnO and In₂O₃ were 5.3% from measured ones in r²SCAN (root mean square, with the stretches' anharmonicity taken out), which just misses our bar of 5%. This defect's two were 8% low and 5% high. HSE06's gap of amorphous InGaZnO₄ is 21% under measured ones, and DD-PBE0's and HISS's are 8 to 9% over.", "cell": {"atoms": "In24 Ga24 Zn24 O96", "side_Å": 13.16, "film's_density_g/cm³": 5.53}, "site": "cell 4, site 86 (InGaZn), an O that was chosen at random, apart from its cell's others", "that_O_in_the_perfect_film": {"its_metals_(and_how_many_O_each_has)": "Ga at 1.81 Å (4 O), Zn at 1.92 Å (5 O), In at 2.13 Å (5 O)", "Bader_charge_e": -1.3, "electron's_potential_energy_over_the_mean_at_O_eV": -0.04, "atoms_within_3.5_Å_xyz": "O 0.00 0.00 0.00; Ga -0.84 -0.80 -1.39; Zn -1.13 0.92 1.26; In 1.23 -1.19 1.26; O 0.83 -1.36 -2.12; Ga 2.23 -0.18 -1.56; O 0.18 -0.11 2.74; O 2.78 -0.24 0.23; O -2.06 -2.06 -0.77; O -2.38 1.86 -0.09; O -1.67 0.35 -2.54; O -2.46 -0.43 1.94; O 1.06 -3.03 0.13; Ga -1.77 2.07 -1.86; O -0.15 2.92 -1.78"}, "cell's_gap_eV": {"r²SCAN": 1.46, "HSE06": 2.6, "DD-PBE0": 3.71, "HISS": 3.5, "HSE06, relaxed": 2.68}, "calculated_static_permittivity_in_the_correction": 11.0, "charges": [{"charge": "+1", "starting_structures": "25", "hydrogen_is": "H on metal", "hydrogen": [{"nearest_O_Å": 2.594, "its_metals": "Ga at 1.63 Å (3 O), Zn at 1.77 Å (4 O)", "Bader_charge_e": -0.47}], "from_the_chosen_site_Å": 0.33, "film's_change": {"furthest_move": "O by 1.15 Å", "move_over_0.5_Å": "1 O and 1 Ga", "bonds_broken": "1 Zn–O", "bonds_made": "1 Ga–O"}, "atoms_within_3.5_Å_xyz": "H 0.00 0.00 0.00; Ga -0.57 -0.80 -1.30; Zn -0.93 0.80 1.28; In 1.63 -1.42 1.41; O 1.12 -1.40 -1.87; O 0.35 -0.30 2.57; O -2.10 1.77 -0.07; O -1.80 -2.03 -0.72; O 2.82 -0.16 0.31; O -1.36 0.27 -2.53; O -2.27 -0.50 1.95; Ga 2.61 -0.25 -1.54; Ga -1.46 2.00 -1.85; O 0.21 2.72 -1.78; O -0.57 2.47 2.25; O 1.43 -3.16 0.25; Ga -2.98 -1.69 0.69", "H's_wavenumbers_cm⁻¹": [1738, 988, 606], "formation_energy_eV": {"r²SCAN": 3.41, "HSE06": 3.53, "DD-PBE0": 4.04, "HISS": 4.16, "HSE06, relaxed": 3.56}, "of_which_the_images'_correction_in_r²SCAN_eV": 0.14, "a_lower_form_one_hop_away": {"hop": "from H on metal to a hydroxyl", "barrier_in_r²SCAN_eV": 1.37, "formation_energy_eV": {"r²SCAN": 3.29, "HSE06": 3.31, "DD-PBE0": 3.85, "HISS": 4.1, "HSE06, relaxed": 3.34}}, "to_add_for_a_free_energy_eV": {"note": "Those two gases can't be in equilibrium together. In H₂, water sets a far lower potential for O, which wasn't calculated."}}, {"charge": "0", "starting_structures": "11, of which 8 gave electrons to the conduction band", "hydrogen_is": "H on metal", "hydrogen": [{"nearest_O_Å": 2.626, "its_metals": "Ga at 1.60 Å (3 O), Zn at 1.87 Å (4 O), In at 2.44 Å (4 O)", "Bader_charge_e": -0.46}], "trapped_electrons": {"of_the_highest_filled_level": "In with 4 O has 27% (and gains 0.48 e)"}, "from_the_chosen_site_Å": 0.44, "film's_change": {"furthest_move": "In by 2.71 Å", "move_over_0.5_Å": "2 In and 2 O", "bonds_broken": "2 In–O", "bonds_made": "4 In–O"}, "trapped_electrons'_Kohn–Sham_level_eV": {"r²SCAN": 0.02, "HSE06": -0.45, "DD-PBE0": -1.37, "HISS": -0.89, "HSE06, relaxed": -0.84}, "formation_energy_eV": {"r²SCAN": 5.59, "HSE06": 5.6, "DD-PBE0": 5.71, "HISS": 6.12, "HSE06, relaxed": 5.57}}, {"charge": "−1", "starting_structures": "70, of which 38 gave electrons to the conduction band, 5 went to another place or bonding and 3 trapped their charge elsewhere in the film", "hydrogen_is": "H on metal", "hydrogen": [{"nearest_O_Å": 2.703, "its_metals": "Ga at 1.62 Å (3 O), Zn at 1.84 Å (4 O)", "Bader_charge_e": -0.47}], "trapped_electrons": {"of_the_highest_filled_level": "In with 3 O has 20% (and gains 0.66 e), In with 4 O has 16% (and gains 0.52 e)", "closest_of_those_metals": "In–In at 2.68 Å, against 3.61 in the perfect film"}, "from_the_chosen_site_Å": 0.31, "film's_change": {"furthest_move": "O by 1.24 Å", "move_over_0.5_Å": "2 O, 1 In, 2 Zn and 1 Ga", "bonds_broken": "2 In–O and 2 Zn–O", "bonds_made": "1 In–O and 1 Zn–O"}, "atoms_within_3.5_Å_xyz": "H 0.00 0.00 0.00; Ga -0.69 -0.84 -1.21; Zn -0.89 0.91 1.34; O 0.42 0.03 2.67; O 0.80 -1.65 -2.00; O -2.11 1.83 0.04; O -1.39 0.33 -2.43; O -1.89 -2.09 -0.63; Ga 2.31 -0.60 -1.69; In 2.26 -0.57 1.81; O -2.17 -0.46 2.00; Ga -1.56 2.05 -1.74; O 2.80 -1.38 -0.09; O 0.07 2.88 -1.59", "H's_wavenumbers_cm⁻¹": [1690, 907, 632], "trapped_electrons'_Kohn–Sham_level_eV": {"r²SCAN": -0.6, "HSE06": -1.28, "DD-PBE0": -2.27, "HISS": -1.84, "HSE06, relaxed": -1.32}, "formation_energy_eV": {"r²SCAN": 4.58, "HSE06": 4.18, "DD-PBE0": 3.78, "HISS": 4.21, "HSE06, relaxed": 4.15}, "of_which_the_images'_correction_in_r²SCAN_eV": 0.05, "to_add_for_a_free_energy_eV": {"note": "Those two gases can't be in equilibrium together. In H₂, water sets a far lower potential for O, which wasn't calculated."}}], "level_(+1/−1)_from_the_conduction_edge_eV": {"r²SCAN": 0.59, "HSE06": 0.32, "DD-PBE0": -0.13, "HISS": 0.03, "HSE06, relaxed": 0.29}, "that_level_with_the_lower_forms_one_hop_away_eV": {"r²SCAN": 0.65, "HSE06": 0.44, "DD-PBE0": -0.03, "HISS": 0.06, "HSE06, relaxed": 0.4}, "stable_charge_at_the_conduction_edge,_before_any_hop": {"r²SCAN": "+1", "HSE06": "+1", "DD-PBE0": "−1", "HISS": "+1", "HSE06, relaxed": "+1"}, "those_methods_agree_on_it": false, "formation_energy_of_this_site's_vacancy_with_no_H,_before_any_settling_elsewhere,_by_charge_eV": {"+2": {"r²SCAN": 4.3, "HSE06": 4.6, "DD-PBE0": 5.63, "HISS": 5.72, "HSE06, relaxed": 4.63}, "0": {"r²SCAN": 3.59, "HSE06": 3.41, "DD-PBE0": 3.49, "HISS": 3.83, "HSE06, relaxed": 3.4}}, "energy_of_filling_it_from_H₂,_for_each_H,_with_electrons_at_the_conduction_edge_eV": {"from charge 0 to +1": {"r²SCAN": -0.18, "HSE06": 0.13, "DD-PBE0": 0.55, "HISS": 0.33, "HSE06, relaxed": 0.16}, "from charge +2 to +1": {"r²SCAN": -0.9, "HSE06": -1.07, "DD-PBE0": -1.59, "HISS": -1.56, "HSE06, relaxed": -1.07}}, "notes": ["At charge +1, the film doesn't go back once the defect is undone, but in r²SCAN stays 0.05 eV over where it began.", "At charge 0, in r²SCAN and HSE06, the highest filled level lies over the conduction edge or within 0.6 eV of it, so in a larger cell the band may take its electrons."], "note_on_the_runs": "A run of rough relaxations has up to four, with the time of all and the steps of the longest.", "run_times": ["rough r²SCAN relaxations of a search, in our DFT code, 20 runs (168 atoms): 60 to 715 s each on 8 vCPUs (AMD EPYC).", "relaxations with a learned potential, and not DFT, 2 runs (168 atoms): 5 to 8 s each on one shared H100.", "rough r²SCAN relaxations of a search, in our DFT code, 34 runs (168 atoms): 129 to 2,092 s each on 4 vCPUs (AMD EPYC, Intel Xeon).", "r²SCAN relaxation and single point, in our DFT code, 5 runs (168 atoms): 233 to 310 s each on 8 vCPUs (AMD EPYC).", "single points in HSE06, DD-PBE0, HISS, with the search for lower states, in our DFT code, 2 runs (168 atoms): 39 to 48 s each on one H200.", "HSE06 relaxation and single point, in our DFT code, 2 runs (168 atoms): 26 to 27 s each on one H200.", "r²SCAN force constants by finite differences, in our DFT code, 3 runs (168 atoms): 283 to 331 s each on 8 vCPUs (AMD EPYC, Intel Xeon).", "single points in HSE06, DD-PBE0, HISS, with the search for lower states, in our DFT code, 2 runs (168 atoms): 50 to 92 s each on one H100.", "HSE06 relaxation and single point, in our DFT code, 2 runs (168 atoms): 24 to 51 s each on one H100.", "the molecule O₂ in each method, in our DFT code (2 atoms): 229 s on 8 vCPUs (AMD EPYC).", "the molecule H₂ in each method, in our DFT code (2 atoms): 53 s on one H200.", "single points in r²SCAN, HSE06, DD-PBE0, HISS, with the search for lower states, in our DFT code (168 atoms): 142 s on one H200.", "single points in HSE06, with the search for lower states, in our DFT code (168 atoms): 42 s on one H200."]}